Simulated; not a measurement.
{"formula": "Sr2Mg4InSn3", "space_group": "P-4m2", "property": "relaxed structure and formation energy", "method": {"name": "r²SCAN", "program": "dft", "known_error": "On alloys and other crystals with few anions or none in our tests, it missed measured formation enthalpies by 0.05 eV per atom and volumes by 1.5% on average. Its competing phases and elements may have used any of our builds. Put on one zero, their energies agreed within 0.13 meV per atom in nine of ten, but about one magnetic run in fifty ended in another state."}, "notes": ["A learned potential took the relaxation's first steps, and DFT finished it. No distortion of lower symmetry was looked for, except any that an order of spins or orbitals brings, so the crystal may be unstable against one.", "The values with spin–orbit coupling rest on a further run, with no atom moved. All the others leave it out.", "The hull is built from a list of measured and predicted phases of these elements, in the same method. Most of those were relaxed by a learned potential and then loosely by DFT, which in a few left the potential's cell as it was.", "The states at the Fermi level are averaged over about 0.1 eV.", "A label such as Mg1 counts that element's sites, in the structure's order.", "Our list of phases has no other structure of this formula, so none was compared.", "r²SCAN puts grey tin, the reference for Sn, about 0.1 eV per atom too far below white tin, the metal (against the real difference in Mehl et al., arXiv:2010.07168). So a metal's formation energy can be about 0.1 eV too high for each Sn atom, as our fit to measured intermetallics also finds, with a wide scatter. That changes its energy above the hull only where elemental Sn is a competing phase."], "structure": {"cell": {"a": 4.742, "c": 12.371}, "sites": [["Sr", "2g", 0, 0.5, 0.2481], ["Mg", "1a", 0, 0, 0], ["Mg", "1b", 0.5, 0.5, 0], ["Mg", "2g", 0, 0.5, 0.6385], ["In", "1c", 0.5, 0.5, 0.5], ["Sn", "1d", 0, 0, 0.5], ["Sn", "2g", 0, 0.5, 0.862]], "relaxed_in": "r²SCAN", "before_relaxation": {"source": "a calculated one from the Alexandria database", "space_group": "P-4m2", "cell": {"a": 4.782, "c": 12.364}, "sites": [["Sr", "2g", 0, 0.5, 0.2522], ["Mg", "1a", 0, 0, 0], ["Mg", "1b", 0.5, 0.5, 0], ["Mg", "2g", 0, 0.5, 0.636], ["In", "1c", 0.5, 0.5, 0.5], ["Sn", "1d", 0, 0, 0.5], ["Sn", "2g", 0, 0.5, 0.8616]]}}, "values": {"formation_energy_eV_per_atom": -0.479, "energy_above_hull_meV_per_atom": 23, "cohesive_energy_eV_per_atom": 2.74, "band_gap_eV": 0.0, "states_at_fermi_level_per_eV_per_atom": 0.22, "unenhanced_sommerfeld_coefficient_mJ_per_K2_per_mol_of_atoms": 0.51, "density_g_per_cm3": 4.44, "volume_Å3_per_atom": 27.82, "magnetic_order": "none", "formation_energy_with_spin_orbit_eV_per_atom": -0.482, "band_gap_with_spin_orbit_eV": 0.0, "states_at_fermi_level_with_spin_orbit_per_eV_per_atom": 0.21, "dimensions_of_bonding": 3, "is_polar": false, "nearest_neighbours_Å": {"Mg–Sn": 2.76, "Mg–In": 2.93, "Sr–Sn": 3.62}, "neighbours": {"Sr": "6 Sn (4 at 3.62 and 2 at 3.92 Å), 8 Mg (4 at 3.63 and 4 at 3.88 Å) and 2 In at 3.92 Å", "Mg1 and Mg2": "4 Sn at 2.92 Å, 4 Mg at 3.35 Å and 4 Sr at 3.88 Å", "Mg3": "3 Sn (1 at 2.76 and 2 at 2.93 Å), 2 In at 2.93 Å and 4 Sr at 3.63 Å", "In": "4 Mg at 2.93 Å, 4 Sn at 3.35 Å and 4 Sr at 3.92 Å [distorted cuboctahedron]", "Sn1": "4 Mg at 2.93 Å, 4 In at 3.35 Å and 4 Sr at 3.92 Å [distorted cuboctahedron]", "Sn2": "5 Mg (1 at 2.76 and 4 at 2.92 Å) and 4 Sr at 3.62 Å"}, "lowest_mixture_of_other_formulas": [{"formula": "Sr3Mg4Sn4", "space_group": "Immm", "share_of_atoms": 0.55, "formation_energy_eV_per_atom": -0.601, "structure_is_from": "Alexandria"}, {"formula": "Mg2Sn", "space_group": "Fm-3m", "share_of_atoms": 0.3, "formation_energy_eV_per_atom": -0.26, "structure_is_from": "the Materials Project"}, {"formula": "SrIn2", "space_group": "P6_3/mmc", "share_of_atoms": 0.15, "formation_energy_eV_per_atom": -0.621, "structure_is_from": "the Materials Project"}], "energy_above_that_mixture_meV_per_atom": 23}, "notes_on_the_results": {"notes": ["The formation energy is relative to fcc Sr (ferromagnetic in r²SCAN, unlike the real metal; the moments lower that metal by about 8 meV per Sr atom), hcp Mg, tetragonal In and grey Sn.", "No moments survive from a start with parallel spins."]}, "run_times": {"relaxation_and_ground_state": ["The learned potential PET-MAD, first guess at the structure, which DFT may not use (10 atoms): 17 s on 4 vCPUs (AMD EPYC).", "r²SCAN single point, 4 runs (10 atoms): from 10 s (128 k-points, light settings) to 24 s (324 k-points) on 4 vCPUs (AMD EPYC), summing to 71 s.", "r²SCAN relaxation (10 atoms, 128 k-points, 5 steps): 28 s on 4 vCPUs (AMD EPYC).", "r²SCAN relaxation (10 atoms, 324 k-points, 5 steps): 15 s on 16 vCPUs (AMD EPYC).", "r²SCAN single point with band energies (10 atoms, 196 k-points, bands at 102 k-points): 16 s on 16 vCPUs (AMD EPYC).", "r²SCAN single point with density of states (10 atoms, 72 k-points, 576-point k-mesh for the density of states): 29 s on 4 vCPUs (AMD EPYC).", "r²SCAN+SOC single point with density of states (10 atoms, 72 k-points, 576-point k-mesh for the density of states): 26 s on 16 vCPUs (AMD EPYC).", "Together these used 25 vCPU-minutes."]}}